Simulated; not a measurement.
{"formula": "Ba3CdRe2O9", "space_group": "P-3m1", "property": "magnetic ground state among collinear orders", "method": {"name": "r²SCAN", "program": "dft", "known_error": "On insulators without a U in our tests, it told rightly whether a magnet has a net moment or is an antiferromagnet in 124 of 135, missed measured ordered moments by 0.4 μB on average, and gave an order to 9 of 22 that really have none. Its competing phases and elements may have used any of our builds. Put on one zero, their energies agreed within 0.13 meV per atom in nine of ten, but about one magnetic run in fifty ended in another state."}, "notes": ["The moments are spins alone, and a site's is that within a sphere whose radius is about 0.4 of its atom's shortest bond. That holds only a third to three quarters of a 4d or 5d ion's spin.", "A label such as O1 counts that element's sites, in the structure's order.", "The values with spin–orbit coupling rest on a further run, with no atom moved and the spins started along c. All the others leave it out.", "The ground state's band edges weren't searched for again with spin–orbit coupling, so its gap with that may be too wide. The ground state's two gaps alone don't show whether spin–orbit coupling has inverted the bands.", "The magnetic orders were compared without spin–orbit coupling, which is strong on Re, and can change which is lowest."], "caution": "Some of these results are doubtful; see the notes after them.", "structure": {"cell": {"a": 5.818, "c": 7.158}, "sites": [["Ba", "1a", 0, 0, 0], ["Ba", "2d", "1/3", "2/3", 0.3428], ["Cd", "1b", 0, 0, 0.5], ["Re", "2d", "1/3", "2/3", 0.8438], ["O", "3e", 0.5, 0, 0], ["O", "6i", 0.1783, 0.8217, 0.6881]], "relaxed_in": "r²SCAN", "starting_structure": "a calculated one from the Alexandria database"}, "values": {"magnetic_order": "antiferromagnetic", "kind_of_order_is_decided_in_this_method": true, "net_moment_μB_per_formula_unit": 0.0, "site_moments_μB": {"Re": [0.7, -0.7], "O1": [0.08, -0.08, 0.0], "O2": [0.08, -0.08, 0.04, -0.04]}, "with_spin_orbit": {"sizes_of_spin_moments_μB": {"Re": 0.66}}, "without_it_on_the_same_k_points": {"sizes_of_spin_moments_μB": {"Re": 0.7}}, "list_of_orders": [{"order": "spins opposed in 2/3 of the Re–Re pairs at 3.98 Å and 2/3 at 6.00 Å", "energy_meV_per_magnetic_atom": -34}, {"order": "the ground state's order (spins opposed in 2/3 of the Re–Re pairs at 3.98 Å and 1/3 at 6.00 Å)", "energy_meV_per_magnetic_atom": -30}, {"order": "spins opposed in all of the Re–Re pairs at 3.98 Å and none at 6.00 Å (0.5 μB on Re)", "energy_meV_per_magnetic_atom": -13.8}, {"order": "spins opposed in none of the Re–Re pairs at 3.98 Å and all at 6.00 Å (0.2 μB on Re)", "energy_meV_per_magnetic_atom": -4.6}, {"order": "parallel spins (0.1 μB on Re)", "energy_meV_per_magnetic_atom": 0}]}, "ground_state": {"method": "r²SCAN", "program": "dft", "energy_above_hull_meV_per_atom": 13}, "notes_on_the_results": {"notes": ["By their coarse meshes of k-points, the list's energies can be several meV off.", "Spins are opposed in 2/3 of the Re–Re pairs at 4.04 Å and in 2/3 at 5.82 Å. The spins form (101) layers 1.5 to 2.7 Å apart, two up and two down. The pairs that O bridges at over 140° are Re–O–Re at 4.04 Å (180°), 2/3 opposed.", "This is the lowest state found from 12 collinear starts. The list's distances and energies, per Re, are from rougher runs with fewer k-points, on the structure relaxed from parallel spins. With the two compared states relaxed and with the full k-points, this state lies 83 meV per Re below the state without moments. The order that is lowest in the list ends 1.9 meV per Re above this one. The list leaves out further states, from −3.9 up.", "In its magnetic order, a distortion strains the crystal by up to 1.5% and shifts atoms by up to 0.02 Å, which is averaged out in the structure that is given. Before that averaging, Re has 6 O at 1.88 to 2.04 Å.", "Without a U, the gap in r²SCAN of a compound with moments on an open d shell can be several times too narrow."]}}